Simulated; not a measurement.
{"formula": "HfMnAu6", "space_group": "C2/m", "property": "relaxed structure and formation energy", "method": {"name": "r²SCAN", "program": "our DFT code", "known_error": "On magnetic metals in our tests, it missed measured formation enthalpies by 0.08 eV per atom and volumes by 2% on average. Its competing phases and elements may have used any of our builds. Put on one zero, their energies agreed within 0.13 meV per atom in nine of ten, but about one magnetic run in fifty ended in another state."}, "notes": ["A learned potential took the relaxation's first steps, and DFT finished it. No distortion of lower symmetry was looked for, except any that an order of spins or orbitals brings, so the crystal may be unstable against one.", "The values with spin–orbit coupling rest on a further run, with no atom moved and the spins started along c. All the others leave it out. In our tests on six compounds, our DFT code and VASP differed by 0.01 eV per atom on average in the coupling's effect on the formation energy.", "The hull is built from a list of measured and predicted phases of these elements, in the same method. Most of those were relaxed by a learned potential and then loosely by DFT, which in a few left the potential's cell as it was.", "In our tests the cohesive energies of 22 transition metals missed by 0.4 eV per atom on average, and a compound carries its elements' errors in proportion.", "The states at the Fermi level are averaged over about 0.1 eV.", "A label such as Au1 counts that element's sites, in the structure's order.", "The formation energy is relative to hcp Hf, antiferromagnetic δ-Mn (lower in r²SCAN than its usual form) and fcc Au.", "Our list of phases has no other structure of this formula, so none was compared.", "r²SCAN can give a metal moments that are too large, or that the real one lacks, and can choose the wrong order."], "values": {"formation_energy_eV_per_atom": -0.34, "energy_above_hull_meV_per_atom": 43, "cohesive_energy_eV_per_atom": 4.11, "band_gap_eV": 0.0, "states_at_fermi_level_per_eV_per_atom": 0.33, "unenhanced_sommerfeld_coefficient_mJ_per_K2_per_mol_of_atoms": 0.78, "density_g_per_cm3": 16.76, "volume_Å3_per_atom": 17.52, "magnetic_order": "ferromagnetic", "kind_of_order_is_decided_in_this_method": true, "net_moment_μB_per_formula_unit": 4.5, "formation_energy_with_spin_orbit_eV_per_atom": -0.359, "band_gap_with_spin_orbit_eV": 0.0, "states_at_fermi_level_with_spin_orbit_per_eV_per_atom": 0.34, "dimensions_of_bonding": 3, "is_polar": false, "nearest_neighbours_Å": {"Au–Au": 2.88, "Mn–Au": 2.88, "Hf–Au": 2.9}, "neighbours": {"Hf": "12 Au (4 at 2.90, 4 at 2.91 and 4 at 2.94 Å) [cuboctahedron]", "Mn": "12 Au (6 at 2.88, 2 at 2.92 and 4 at 2.95 Å) [cuboctahedron]", "Au1": "1 Mn at 2.88 Å, 8 Au at 2.90 to 2.96 Å and 3 Hf (2 at 2.90 and 1 at 2.91 Å) [cuboctahedron]", "Au2": "8 Au at 2.88 to 2.95 Å, 3 Mn (2 at 2.88 and 1 at 2.92 Å) and 1 Hf at 2.91 Å [cuboctahedron]", "Au3": "8 Au (1 at 2.88, 5 at 2.90 and 2 at 2.92 Å), 2 Hf at 2.94 Å and 2 Mn at 2.95 Å [cuboctahedron]"}, "lowest_mixture_of_other_formulas": [{"formula": "HfAu4", "space_group": "Pnma", "share_of_atoms": 0.625, "formation_energy_eV_per_atom": -0.433, "structure_is_by_analogy": true}, {"formula": "MnAu2", "space_group": "I4/mmm", "share_of_atoms": 0.375, "formation_energy_eV_per_atom": -0.299, "structure_is_from": "the Materials Project"}], "energy_above_that_mixture_meV_per_atom": 43}, "structure": {"cell": {"a": 9.1, "b": 4.157, "c": 8.368, "beta": 117.65}, "sites": [["Hf", "2a", 0, 0, 0], ["Mn", "2c", 0, 0, 0.5], ["Au", "4i", 0.2484, 0, 0.8734], ["Au", "4i", 0.2519, 0, 0.3767], ["Au", "4i", 0.4982, 0, 0.7499]], "relaxed_in": "r²SCAN", "before_relaxation": {"source": "a calculated one from the Alexandria database", "space_group": "C2/m", "cell": {"a": 9.112, "b": 4.221, "c": 8.418, "beta": 117.76}, "sites": [["Hf", "2a", 0, 0, 0], ["Mn", "2c", 0, 0, 0.5], ["Au", "4i", 0.2479, 0, 0.8718], ["Au", "4i", 0.2514, 0, 0.3774], ["Au", "4i", 0.4991, 0, 0.7507]]}}, "run_times": {"relaxation_and_ground_state": ["The learned potential PET-OMat, first guess at the structure, which DFT may not use (8 atoms): 15 s on 4 vCPUs (AMD EPYC).", "Our DFT code, r²SCAN single point (8 atoms, 81 k-points, spin-polarised): 17 s on 4 vCPUs (AMD EPYC).", "Our DFT code, r²SCAN single point, 11 runs (spin-polarised): from 11 s (8 atoms, 375 k-points, light settings) to 58 s (16 atoms, 384 k-points) on 16 vCPUs (AMD EPYC), summing to 5.1 min.", "Our DFT code, r²SCAN relaxation, 3 runs (spin-polarised): from 22 s (8 atoms, 324 k-points, 5 steps) to 1.7 min (16 atoms, 384 k-points, 5 steps) on 16 vCPUs (AMD EPYC), summing to 2.7 min.", "Our DFT code, r²SCAN single point with band energies (8 atoms, 768 k-points, bands at 477 k-points, spin-polarised): 48 s on 16 vCPUs (AMD EPYC).", "Our DFT code, r²SCAN single point with density of states (8 atoms, 189 k-points, 1,512-point k-mesh for the density of states, spin-polarised): 25 s on 16 vCPUs (AMD EPYC).", "Our DFT code, r²SCAN+SOC single point with density of states (8 atoms, 189 k-points, 1,512-point k-mesh for the density of states): 86 s on 16 vCPUs (AMD EPYC).", "Together these used 2.8 vCPU-hours."]}}